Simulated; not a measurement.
{"formula": "Ba2YBiO6", "space_group": "Fm-3m", "property": "elastic stiffness", "method": {"name": "r²SCAN, from the stresses under strains of about 1% with the atoms relaxed, at 0 K", "program": "dft", "known_error": "In our tests of r²SCAN on semiconductors and insulators without moments, the bulk modulus was typically 6% from the measured one (167 crystals), and the shear modulus 4%, mostly too high (57)."}, "notes": ["The constants are the independent ones, in Voigt's notation.", "The first three moduli are a polycrystal's, as Hill's means of Reuss's and Voigt's bounds, and they give the sound speeds and the Debye temperature. The hydrostatic bulk modulus is a single crystal's, in the limit of zero pressure. The minimum conductivity is Cahill's estimate of what vibrations alone would carry in the same solid fully disordered, at high temperature, and isn't the crystal's.", "An elastically stable crystal can still have unstable vibrations.", "The values leave out spin–orbit coupling.", "The remaining notes are on the crystal's structure and ground state.", "A real form can lie above another if it is made at high pressure or temperature. DFT can also misrank two forms, as r²SCAN puts rutile above anatase, and hcp Co above bcc.", "The gap in r²SCAN is typically 20 to 30% too narrow, by our tests."], "values": {"bulk_modulus_GPa": 128, "shear_modulus_GPa": 75.8, "young_modulus_GPa": 190, "poisson_ratio": 0.25, "elastically_stable": true, "elastic_constants_GPa": {"C11": 255, "C12": 65.0, "C44": 65.1}, "density_g_per_cm3": 6.97, "hydrostatic_bulk_modulus_GPa": 128, "bulk_modulus_bounds_GPa": [128, 128], "shear_modulus_bounds_GPa": [74.5, 77.1], "universal_anisotropy_index": 0.18, "bulk_over_shear_modulus": 1.69, "young_moduli_along_x_y_z_GPa": [229, 229, 229], "linear_compressibilities_along_x_y_z_per_TPa": [2.59, 2.59, 2.59], "longitudinal_sound_speed_km_per_s": 5.74, "transverse_sound_speed_km_per_s": 3.3, "mean_sound_speed_km_per_s": 3.66, "debye_temperature_K": 433, "minimum_lattice_thermal_conductivity_W_per_m_K": 1.1}, "structure": {"cell": {"a": 8.604}, "sites": [["Ba", "8c", 0.25, 0.25, 0.25], ["Y", "4a", 0, 0, 0], ["Bi", "4b", 0.5, 0.5, 0.5], ["O", "24e", 0.2571, 0, 0]], "relaxed_in": "r²SCAN", "starting_structure": "a measured one from the Crystallography Open Database"}, "ground_state": {"method": "r²SCAN", "program": "dft", "energy_above_hull_meV_per_atom": 7, "magnetic_order": "none"}, "notes_on_the_results": {"notes": ["The remaining notes are on the crystal's structure and ground state.", "The crystal lies 7 meV per atom above another structure of this formula, one built by analogy with a form of Ba₂TbBiO₆, in space group C2/m."]}, "run_times": {"this_property": ["r²SCAN relaxation in a fixed cell for the elastic constants, 2 runs (10 atoms, 5×5×5 k-mesh, 4 steps): 14 to 17 s each on 4 vCPUs (AMD EPYC)."]}}